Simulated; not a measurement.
{"formula": "Ba3Te2O9", "space_group": "R-3c", "property": "lattice thermal conductivity", "of": {"temperature_K": 300}, "method": {"name": "the phonons' Boltzmann equation with three-phonon, four-phonon and isotope scattering, and wave-like tunnelling between branches, on forces from r²SCAN", "program": "The DFT code, phono3py 4.13 and FourPhonon 1.3, with our own scripts for the force constants", "known_error": "In our test of r²SCAN near 300 K on 7 crystals with such strongly damped phonons, it was typically a factor of 1.4 from the measured value, and mostly too low."}, "notes": ["The crystal is taken as perfectly ordered, and any mixing of its elements on one kind of site, as in a solid solution, would usually lower the conductivity, and greatly if their masses differ widely.", "The conductivity is a mean over directions, for the perfect lattice as it is at 0 K, whether or not that survives to this temperature.", "The force constants were fitted to the forces in 50 randomly displaced supercells, with Born charges found by perturbation theory with r²SCAN.", "The strongest bonds set the cubic forces' share, which says little of a loosely held atom.", "The carriers' medians are weighted by the heat that each mode carries, and that of the free path needn't be the product of the other two. These medians follow whichever modes still carry the heat, so more scattering can raise them.", "Branches are counted from the lowest at each wavevector.", "The phonons' mesh has 225 wavevectors, and a listed mode's share of the heat is that of all its equivalent wavevectors together. The modes nearest Γ also stand for the longer waves that the mesh misses, so their shares, and those of the lowest frequencies, depend on the mesh.", "Tunnelling between branches is in the conductivity, and is left out of the shares of the heat and of the medians.", "An element's sites are numbered in the order in which the structure lists them.", "Wavevectors q are in the reciprocal axes of the conventional cell.", "The values leave out spin–orbit coupling.", "The remaining notes are on the crystal's structure and ground state.", "The gap in r²SCAN is typically 20 to 30% too narrow, by our tests."], "caution": "Some of these results are doubtful; see the notes after them.", "structure": {"cell": {"a": 10.184, "c": 14.294}, "sites": [["Ba", "18e", 0.3389, 0, 0.25], ["Te", "12c", 0, 0, 0.1489], ["O", "18e", 0.8571, 0, 0.25], ["O", "36f", 0.0024, 0.1664, 0.4072]], "relaxed_in": "r²SCAN", "starting_structure": "a calculated one from the Alexandria database"}, "values": {"conductivity_W_per_m_K": 1.0, "conductivity_by_axis_W_per_m_K": {"a": 0.86, "b": 0.86, "c": 1.3}, "isotopically_pure_conductivity_W_per_m_K": 1.0, "conductivity_in_100_nm_grains_W_per_m_K": 0.97, "conductivity_by_axis_within_one_100_nm_grain_W_per_m_K": {"a": 0.82, "b": 0.82, "c": 1.3}, "frequency_below_which_heat_is_carried_in_100_nm_grains_cm-1": {"50%": 85, "90%": 357}, "percent_of_heat_by_the_lowest_three_branches_in_100_nm_grains": 32, "lattice_thermal_diffusivity_mm2_per_s": 0.47, "isochoric_heat_capacity_MJ_per_m3_K": 2.15, "heat_carriers": {"median_free_path_nm": 2.2, "median_speed_km_per_s": 1.8, "median_lifetime_ps": 1.4, "percent_of_heat_capacity_that_carries_half_the_heat": 4.6}, "frequency_below_which_heat_is_carried_cm-1": {"50%": 79, "90%": 354}, "percent_of_heat_by_frequency_cm-1": {"0 to 50": 35, "50 to 100": 23, "100 to 150": 11, "150 to 200": 5, "200 to 250": 5, "250 to 300": 3, "300 to 350": 7, "350 to 400": 4, "400 to 450": 2, "450 to 500": 1, "over 500": 5}, "percent_of_heat_by_branch": {"1": 12, "2": 14, "3": 9, "4": 2, "5": 2, "6": 2, "7 to 84": 60}, "modes_that_carry_the_most_heat": [{"branch": 2, "at": "q = (1/5, 0, 0)", "equivalent_wavevectors": 6, "frequency_cm-1": 20, "speed_km_per_s": 2.6, "lifetime_ps": 14, "percent_of_heat": 6.2}, {"branch": 3, "at": "q = (1/5, 0, 0)", "equivalent_wavevectors": 6, "frequency_cm-1": 36, "speed_km_per_s": 4.1, "lifetime_ps": 3.0, "percent_of_heat": 3.3}, {"branch": 7, "at": "q = (1/5, 1/5, 0)", "equivalent_wavevectors": 6, "frequency_cm-1": 63, "speed_km_per_s": 4.2, "lifetime_ps": 2.6, "percent_of_heat": 2.3}, {"branch": 8, "at": "q = (2/5, 0, 0)", "equivalent_wavevectors": 6, "frequency_cm-1": 71, "speed_km_per_s": 3.9, "lifetime_ps": 2.3, "percent_of_heat": 1.6}, {"branch": 1, "at": "q = (1/5, 1/5, 1/3)", "equivalent_wavevectors": 12, "frequency_cm-1": 29, "speed_km_per_s": 2.6, "lifetime_ps": 1.4, "percent_of_heat": 1.5}, {"branch": 1, "at": "q = (1/5, 0, 1/3)", "equivalent_wavevectors": 6, "frequency_cm-1": 23, "speed_km_per_s": 2.5, "lifetime_ps": 4.0, "percent_of_heat": 1.5}, {"branch": 7, "at": "q = (1/5, 1/5, 1/3)", "equivalent_wavevectors": 12, "frequency_cm-1": 66, "speed_km_per_s": 2.6, "lifetime_ps": 2.1, "percent_of_heat": 1.4}, {"branch": 3, "at": "q = (0, 1/5, 1/3)", "equivalent_wavevectors": 6, "frequency_cm-1": 38, "speed_km_per_s": 3.4, "lifetime_ps": 1.7, "percent_of_heat": 1.2}], "heat_capacity_weighted_anharmonic_linewidth_percent_of_frequency": 4.1, "cubic_forces_at_classical_thermal_displacements_percent_of_harmonic": 15, "four_phonon_percent_of_heat_carrying_phonons_scattering": 13, "tunnelling_percent_of_conductivity": 31}, "ground_state": {"method": "r²SCAN", "program": "dft", "energy_above_hull_meV_per_atom": 7, "magnetic_order": "none"}, "notes_on_the_results": {"notes": ["The conductivity would be 13% higher without four-phonon scattering, and 4% lower in the relaxation-time approximation.", "Our own correction for the longest sound waves, which phono3py's mesh samples poorly, gives 5% of the conductivity.", "The grains' walls are taken to scatter every phonon. The conductivity in grains includes 0.31 W/(m K) of tunnelling, which was calculated again with the walls' scattering added to the modes' widths. The values by axis within one grain include tunnelling.", "Tunnelling isn't calculated again for the mean values without four-phonon scattering and with one isotope of each element, but is held at 0.31 W/(m K).", "By the fitted force constants, the lowest optical mode at Γ is 46 cm⁻¹, with 60% of its kinetic energy on Ba, 30% on Te and 10% on O; and the lowest mode of the waves that double the cell, at q = (0, 1/2, 1), is 19 cm⁻¹, moving the atoms mostly along c, with 49% of its kinetic energy on Te, 26% on Ba and 25% on O (16% on O2). Under 40 cm⁻¹ the fit can be off by tens of cm⁻¹, and can hide a weak instability. A mode can be low because its atoms are heavy, so these shares needn't show which atom is held most loosely.", "At 300 K its phonons are strongly damped. Heat then also shifts their frequencies, which is left out, and can change the value by a third or more.", "A separate calculation of its harmonic spectrum, by frozen waves, found no imaginary mode at its own wavevectors.", "The remaining notes are on the crystal's structure and ground state.", "The crystal lies 7 meV per atom above another structure of this formula, a measured one (COD 1524605) in space group P6_3/mmc."]}, "run_times": {"this_property": ["Drawing of randomly displaced supercells: 3 s on 4 vCPUs (AMD EPYC).", "r²SCAN single point, 54 runs: from 6 s (84 atoms, 4 k-points) to 91 s (140 atoms, 4 k-points) on 16 vCPUs, summing to 22 min.", "r²SCAN DFPT permittivity and Born charges with their ground state (28 atoms, 3×3×3 k-mesh, further k-points of its own for the field's response): 35 s on 16 vCPUs (Intel Xeon).", "phono3py and FourPhonon, phonon Boltzmann transport with three-phonon scattering and randomly sampled four-phonon processes, after a fit of force constants to given forces (28 atoms, 225 three-phonon q-points): 4.4 min on 16 vCPUs (Intel Xeon).", "Together these used 7.3 vCPU-hours."]}}